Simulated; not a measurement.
{"formula": "Ag4Au4In", "space_group": "I4/mmm", "property": "Bader charges", "method": {"name": "r²SCAN, with Bader's analysis of the density", "program": "our DFT code", "known_error": "In our tests on over 100 crystals, our DFT code's and VASP's mean charges of an element differed by 0.01 e in the median, and by about 0.3 e at most, in perchlorates, where our DFT code's match a calculation with all the electrons."}, "notes": ["A Bader charge is not an oxidation state: in a salt it's usually smaller, and in an alloy it also counts how the atoms share the space.", "Our own script averages the atoms' charges, and gives any maximum of the density on a bond between two like atoms of a non-metal or metalloid to those atoms.", "Electrons between the atoms, as in an electride, count as an atom's unless the density has a maximum there.", "The values leave out spin–orbit coupling."], "structure": {"cell": {"a": 8.701, "c": 4.233}, "sites": [["Ag", "8h", 0.3323, 0.3323, 0], ["Au", "8i", 0.3321, 0, 0], ["In", "2a", 0, 0, 0]], "relaxed_in": "r²SCAN", "starting_structure": "a calculated one from the Alexandria database"}, "values": {"mean_charges_e": {"Ag": 0.11, "Au": -0.28, "In": 0.7}, "mean_basin_volumes_Å3": {"Ag": 16.5, "Au": 19.4, "In": 16.6}}, "ground_state": {"method": "r²SCAN", "program": "our DFT code", "energy_above_hull_meV_per_atom": 28, "magnetic_order": "none"}, "notes_on_the_results": {"notes": ["The remaining notes are on the crystal's structure and ground state.", "Another structure of this formula, one from Alexandria in space group I4/mmm too but with its atoms arranged differently, lies 7 meV per atom below the crystal."]}, "run_times": {"this_property": ["Our DFT code, r²SCAN single point with Bader charges (9 atoms, 648 k-points): 29 s on 4 vCPUs (AMD EPYC)."]}}